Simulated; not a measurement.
{"series": "on Si(100)-(2×1), with one OH and one H on each dimer, and every OH on the same side of the row: SiH(NMe₂)₃ loses one NMe₂ after another, the first as it arrives from the gas", "what_changes": "the number of ligands already lost", "about": "These values are gathered from the members' own records, and the series may have further members that aren't given here. A pair of members is compared in the methods that have both. The methods disagree on it if two put it in opposite orders, each by more than any stated margin, and it's otherwise too close to tell if one is within that margin. Signs are counted likewise. A percentage is null where the mean size is within the margin. Agreement between methods doesn't show that they're right.", "quantities": [{"quantity": "the barrier from the lowest earlier minimum on the surface to the saddle, in eV", "methods_and_checks": ["Plane-wave PAW DFT on slabs in VASP 6.6.1, with no zero-point terms. A learned potential proposed the structures, r²SCAN+rVV10 converged them, and any other method is a single point on those. This sort of step missed our check against measurements. Against 4 measured apparent activation energies, of silanes with silica's OH and of water with Al–CH₃, with zero-point terms added, r²SCAN+rVV10 was off by 0.27 eV on average (31% of their mean size), and too low in 2. On the same structures the error was 0.26 eV (30%) in HSE06-D3(BJ), 0.28 eV (33%) in rev-vdW-DF2, 0.48 eV (56%) in RPBE. Of 5 differences over 0.3 eV between those cases, r²SCAN+rVV10 had the right sign in 3, and was off by 0.45 eV (55%) on average. One reference was measured in supercritical CO₂, and one is our slope through two measured rates. No barrier of a metal precursor, or on a nitride, was checked. As a rough test of energies, one molecule's ligand exchanges in r²SCAN+rVV10 released this share of a whole cycle's measured heat, which includes the film's condensation: 72% for Al₂O₃. These checks, and any counts of repeated searches, are from calculations in our DFT code, another code. On our DFT code's structures for 81 cases, VASP's barriers and energies differed from that code's by a mean 0.016 eV in r²SCAN+rVV10 (1.4% of their mean size), by 0.009 eV or less in HSE06-D3(BJ) and RPBE (under 1%), and by 0.031 eV in rev-vdW-DF2 (3%). In the 38 quickest of 64 cases that were repeated whole, r²SCAN+rVV10's values differed by a median 0.013 eV (1%). But three of those searches ended with another path or site, and had values up to fourfold, or 1.5 eV, apart. RPBE has no dispersion term, so can put a state that dispersion binds, as it does a large adsorbed molecule, far too high. The methods' agreement is therefore also counted without it. A value “on a cluster” is a hybrid's on the slab, corrected to the named method on a cluster that is cut from it, and so isn't independent of that hybrid's."], "members": [{"member": "0", "r²SCAN+rVV10": 0.37, "HSE06-D3(BJ)": 0.41, "rev-vdW-DF2": 0.32, "RPBE": 0.23, "ωB97M-V on a cluster": 0.38}, {"member": "1", "note": "Its own record lists a doubt. Its step draws two distant sites together, and its energies may be far lower at a closer pair.", "r²SCAN+rVV10": 0.93, "CCSD(T) on a cluster": 0.97, "HSE06-D3(BJ)": 0.99, "rev-vdW-DF2": 0.84, "RPBE": 0.86, "ωB97M-V on a cluster": 0.93}], "agreement": {"margin": 0.03, "all methods but RPBE and ωB97M-V on a cluster and CCSD(T) on a cluster": {"on_each_member's_sign": {"agree": 2, "disagree": 0}, "on_each_pair's_order": {"agree": 1, "disagree": 0}}, "all methods": {"on_each_member's_sign": {"agree": 2, "disagree": 0}, "on_each_pair's_order": {"agree": 1, "disagree": 0}}, "HSE06-D3(BJ) against r²SCAN+rVV10": {"on_each_member's_sign": {"agree": 2, "disagree": 0}, "on_each_pair's_order": {"agree": 1, "disagree": 0}, "mean_difference": 0.05, "mean_absolute_difference_as_percent_of_the_mean_size": 7.7, "mean_absolute_difference_in_changes_between_members_as_percent_of_their_mean_size": 3.6}, "rev-vdW-DF2 against r²SCAN+rVV10": {"on_each_member's_sign": {"agree": 2, "disagree": 0}, "on_each_pair's_order": {"agree": 1, "disagree": 0}, "mean_difference": -0.07, "mean_absolute_difference_as_percent_of_the_mean_size": 10.8, "mean_absolute_difference_in_changes_between_members_as_percent_of_their_mean_size": 7.1}, "RPBE against r²SCAN+rVV10": {"on_each_member's_sign": {"agree": 2, "disagree": 0}, "on_each_pair's_order": {"agree": 1, "disagree": 0}, "mean_difference": -0.105, "mean_absolute_difference_as_percent_of_the_mean_size": 16.2, "mean_absolute_difference_in_changes_between_members_as_percent_of_their_mean_size": 12.5}, "ωB97M-V on a cluster against r²SCAN+rVV10": {"on_each_member's_sign": {"agree": 2, "disagree": 0}, "on_each_pair's_order": {"agree": 1, "disagree": 0}, "mean_difference": 0.005, "mean_absolute_difference_as_percent_of_the_mean_size": 0.8, "mean_absolute_difference_in_changes_between_members_as_percent_of_their_mean_size": 1.8}}}, {"quantity": "the largest rise on the whole way from the reactants to the products, any desorption included, in eV", "methods_and_checks": ["Plane-wave PAW DFT on slabs in VASP 6.6.1, with no zero-point terms. A learned potential proposed the structures, r²SCAN+rVV10 converged them, and any other method is a single point on those. This sort of step missed our check against measurements. Against 4 measured apparent activation energies, of silanes with silica's OH and of water with Al–CH₃, with zero-point terms added, r²SCAN+rVV10 was off by 0.27 eV on average (31% of their mean size), and too low in 2. On the same structures the error was 0.26 eV (30%) in HSE06-D3(BJ), 0.28 eV (33%) in rev-vdW-DF2, 0.48 eV (56%) in RPBE. Of 5 differences over 0.3 eV between those cases, r²SCAN+rVV10 had the right sign in 3, and was off by 0.45 eV (55%) on average. One reference was measured in supercritical CO₂, and one is our slope through two measured rates. No barrier of a metal precursor, or on a nitride, was checked. As a rough test of energies, one molecule's ligand exchanges in r²SCAN+rVV10 released this share of a whole cycle's measured heat, which includes the film's condensation: 72% for Al₂O₃. These checks, and any counts of repeated searches, are from calculations in our DFT code, another code. On our DFT code's structures for 81 cases, VASP's barriers and energies differed from that code's by a mean 0.016 eV in r²SCAN+rVV10 (1.4% of their mean size), by 0.009 eV or less in HSE06-D3(BJ) and RPBE (under 1%), and by 0.031 eV in rev-vdW-DF2 (3%). In the 38 quickest of 64 cases that were repeated whole, r²SCAN+rVV10's values differed by a median 0.013 eV (1%). But three of those searches ended with another path or site, and had values up to fourfold, or 1.5 eV, apart. RPBE has no dispersion term, so can put a state that dispersion binds, as it does a large adsorbed molecule, far too high. The methods' agreement is therefore also counted without it. A value “on a cluster” is a hybrid's on the slab, corrected to the named method on a cluster that is cut from it, and so isn't independent of that hybrid's."], "members": [{"member": "0", "r²SCAN+rVV10": 0.42, "HSE06-D3(BJ)": 0.44, "rev-vdW-DF2": 0.42, "RPBE": 0.84, "ωB97M-V on a cluster": 0.43}, {"member": "1", "note": "Its own record lists a doubt. Its step draws two distant sites together, and its energies may be far lower at a closer pair.", "r²SCAN+rVV10": 0.93, "CCSD(T) on a cluster": 0.97, "HSE06-D3(BJ)": 0.99, "rev-vdW-DF2": 0.84, "RPBE": 0.86, "ωB97M-V on a cluster": 0.93}], "agreement": {"margin": 0.03, "all methods but RPBE and ωB97M-V on a cluster and CCSD(T) on a cluster": {"on_each_member's_sign": {"agree": 2, "disagree": 0}, "on_each_pair's_order": {"agree": 1, "disagree": 0}}, "all methods": {"on_each_member's_sign": {"agree": 2, "disagree": 0}, "on_each_pair's_order": {"agree": 0, "disagree": 0, "too_close_to_tell": 1}}, "HSE06-D3(BJ) against r²SCAN+rVV10": {"on_each_member's_sign": {"agree": 2, "disagree": 0}, "on_each_pair's_order": {"agree": 1, "disagree": 0}, "mean_difference": 0.04, "mean_absolute_difference_as_percent_of_the_mean_size": 5.9, "mean_absolute_difference_in_changes_between_members_as_percent_of_their_mean_size": 7.8}, "rev-vdW-DF2 against r²SCAN+rVV10": {"on_each_member's_sign": {"agree": 2, "disagree": 0}, "on_each_pair's_order": {"agree": 1, "disagree": 0}, "mean_difference": -0.045, "mean_absolute_difference_as_percent_of_the_mean_size": 6.7, "mean_absolute_difference_in_changes_between_members_as_percent_of_their_mean_size": 17.6}, "RPBE against r²SCAN+rVV10": {"on_each_member's_sign": {"agree": 2, "disagree": 0}, "on_each_pair's_order": {"agree": 0, "disagree": 0, "too_close_to_tell": 1}, "mean_difference": 0.175, "mean_absolute_difference_as_percent_of_the_mean_size": 36.3, "mean_absolute_difference_in_changes_between_members_as_percent_of_their_mean_size": 96.1}, "ωB97M-V on a cluster against r²SCAN+rVV10": {"on_each_member's_sign": {"agree": 2, "disagree": 0}, "on_each_pair's_order": {"agree": 1, "disagree": 0}, "mean_difference": 0.005, "mean_absolute_difference_as_percent_of_the_mean_size": 0.7, "mean_absolute_difference_in_changes_between_members_as_percent_of_their_mean_size": 2.0}}}, {"quantity": "the reaction energy, in eV", "methods_and_checks": ["Plane-wave PAW DFT on slabs in VASP 6.6.1, with no zero-point terms. A learned potential proposed the structures, r²SCAN+rVV10 converged them, and any other method is a single point on those. This sort of step missed our check against measurements. Against 4 measured apparent activation energies, of silanes with silica's OH and of water with Al–CH₃, with zero-point terms added, r²SCAN+rVV10 was off by 0.27 eV on average (31% of their mean size), and too low in 2. On the same structures the error was 0.26 eV (30%) in HSE06-D3(BJ), 0.28 eV (33%) in rev-vdW-DF2, 0.48 eV (56%) in RPBE. Of 5 differences over 0.3 eV between those cases, r²SCAN+rVV10 had the right sign in 3, and was off by 0.45 eV (55%) on average. One reference was measured in supercritical CO₂, and one is our slope through two measured rates. No barrier of a metal precursor, or on a nitride, was checked. As a rough test of energies, one molecule's ligand exchanges in r²SCAN+rVV10 released this share of a whole cycle's measured heat, which includes the film's condensation: 72% for Al₂O₃. These checks, and any counts of repeated searches, are from calculations in our DFT code, another code. On our DFT code's structures for 81 cases, VASP's barriers and energies differed from that code's by a mean 0.016 eV in r²SCAN+rVV10 (1.4% of their mean size), by 0.009 eV or less in HSE06-D3(BJ) and RPBE (under 1%), and by 0.031 eV in rev-vdW-DF2 (3%). In the 38 quickest of 64 cases that were repeated whole, r²SCAN+rVV10's values differed by a median 0.013 eV (1%). But three of those searches ended with another path or site, and had values up to fourfold, or 1.5 eV, apart. RPBE has no dispersion term, so can put a state that dispersion binds, as it does a large adsorbed molecule, far too high. The methods' agreement is therefore also counted without it. A value “on a cluster” is a hybrid's on the slab, corrected to the named method on a cluster that is cut from it, and so isn't independent of that hybrid's."], "members": [{"member": "0", "note": "In RPBE another of its products lies lower.", "r²SCAN+rVV10": -1.25, "HSE06-D3(BJ)": -1.29, "rev-vdW-DF2": -1.19, "RPBE": -0.5}, {"member": "1", "note": "Its own record lists a doubt. Its step draws two distant sites together, and its energies may be far lower at a closer pair.", "r²SCAN+rVV10": 0.38, "CCSD(T) on a cluster": 0.3, "HSE06-D3(BJ)": 0.37, "rev-vdW-DF2": 0.36, "RPBE": -0.34, "ωB97M-V on a cluster": 0.32}], "agreement": {"margin": 0.03, "all methods but RPBE and CCSD(T) on a cluster and ωB97M-V on a cluster": {"on_each_member's_sign": {"agree": 2, "disagree": 0}, "on_each_pair's_order": {"agree": 1, "disagree": 0}}, "all methods": {"on_each_member's_sign": {"agree": 1, "disagree": 1}, "on_each_pair's_order": {"agree": 1, "disagree": 0}}, "HSE06-D3(BJ) against r²SCAN+rVV10": {"on_each_member's_sign": {"agree": 2, "disagree": 0}, "on_each_pair's_order": {"agree": 1, "disagree": 0}, "mean_difference": -0.025, "mean_absolute_difference_as_percent_of_the_mean_size": 3.1, "mean_absolute_difference_in_changes_between_members_as_percent_of_their_mean_size": 1.8}, "rev-vdW-DF2 against r²SCAN+rVV10": {"on_each_member's_sign": {"agree": 2, "disagree": 0}, "on_each_pair's_order": {"agree": 1, "disagree": 0}, "mean_difference": 0.02, "mean_absolute_difference_as_percent_of_the_mean_size": 4.9, "mean_absolute_difference_in_changes_between_members_as_percent_of_their_mean_size": 4.9}, "RPBE against r²SCAN+rVV10": {"on_each_member's_sign": {"agree": 1, "disagree": 1}, "on_each_pair's_order": {"agree": 1, "disagree": 0}, "mean_difference": 0.015, "mean_absolute_difference_as_percent_of_the_mean_size": 90.2, "mean_absolute_difference_in_changes_between_members_as_percent_of_their_mean_size": 90.2}}}]}